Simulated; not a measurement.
{"material": "amorphous Sn₇₆Zn₁₃Ge₁₁ oxide", "nominal_atomic_percent": {"Ge": 3.83, "O": 65.16, "Sn": 26.48, "Zn": 4.53}, "how_its_cells_were_made": "The learned potential PET-MAD-S 1.6 cooled 6 melts of about 100 atoms (starting temperature 3300 to 3900 K) at 73 to 85 K/ps, with its pressure corrected to DFT's, to 45% of their starting temperature, and then to 300 K in a few ps. VASP, in r²SCAN+rVV10 without spin, then relaxed each glass's atoms and volume at 0 K. Springs kept the hot anions from pairing. So fast a quench leaves more disorder than a real glass has, and the composition may really crystallise or unmix.", "cell": "Number 5 of 6. One cell's values scatter about the glass's.", "atoms_in_the_cell": {"Ge": 4, "O": 65, "Sn": 26, "Zn": 5}, "structure": {"method": "A learned potential's quench, last relaxed in r²SCAN+rVV10 by our DFT code.", "cubic_cell_side_angstrom": 10.775, "positions_angstrom": {"Ge": [[0.18, 1.14, 9.89], [8.81, 7.15, 5.6], [2.67, 5.7, 2.31], [9.1, 1.98, 6.86]], "O": [[6.54, 3.08, 6.45], [8.88, 6.03, 9.04], [10.52, 7.59, 10.57], [1.2, 0.63, 8.62], [6.43, 5.25, 7.73], [3.73, 2.33, 2.99], [2.19, 0.12, 6.43], [1.79, 2.6, 5.23], [1.56, 10.74, 3.79], [7.65, 7.77, 6.88], [9.05, 1.67, 1.41], [9.73, 9.19, 8.0], [8.14, 9.9, 1.73], [0.72, 5.49, 8.88], [6.26, 6.46, 10.58], [3.95, 4.94, 9.0], [8.21, 6.86, 1.57], [9.54, 0.55, 3.74], [8.99, 2.8, 5.3], [4.0, 9.07, 6.37], [6.71, 1.62, 3.76], [5.22, 9.39, 0.55], [1.07, 4.99, 6.03], [0.31, 10.5, 0.17], [9.26, 1.02, 9.39], [2.85, 4.51, 1.05], [8.27, 5.48, 5.27], [6.05, 1.63, 0.94], [9.66, 3.31, 7.8], [4.1, 10.32, 3.41], [6.8, 0.26, 9.67], [1.38, 8.64, 8.67], [2.66, 9.46, 1.4], [3.15, 7.43, 10.15], [4.13, 6.64, 1.83], [10.66, 6.26, 3.9], [10.25, 6.92, 6.58], [7.75, 8.48, 9.71], [1.09, 8.74, 5.69], [8.8, 8.29, 4.33], [5.61, 4.38, 0.95], [8.01, 3.65, 10.2], [1.42, 6.71, 1.6], [4.05, 4.37, 6.43], [5.29, 4.08, 4.07], [5.39, 7.93, 8.13], [0.86, 1.47, 2.09], [2.11, 2.96, 8.04], [6.42, 10.02, 5.25], [6.2, 8.28, 2.68], [5.62, 6.71, 5.08], [0.05, 8.76, 2.1], [2.64, 6.8, 7.06], [7.53, 3.83, 2.48], [10.43, 0.88, 6.3], [3.75, 10.27, 8.79], [2.57, 5.15, 3.93], [7.78, 0.81, 7.05], [9.84, 4.93, 0.89], [2.89, 7.88, 3.95], [10.4, 3.29, 3.41], [3.32, 1.18, 0.4], [0.29, 2.82, 10.4], [4.27, 1.54, 5.87], [4.78, 1.9, 8.76]], "Sn": [[9.94, 4.31, 9.5], [1.45, 8.45, 0.26], [4.27, 8.6, 2.33], [7.77, 1.68, 10.65], [7.04, 6.86, 8.69], [1.48, 6.78, 5.2], [4.24, 5.64, 10.77], [4.87, 0.39, 10.26], [3.49, 3.39, 4.78], [5.57, 2.95, 2.4], [10.2, 6.83, 2.0], [2.35, 4.85, 7.65], [10.45, 7.3, 8.57], [2.78, 9.67, 4.92], [7.05, 8.48, 0.8], [6.28, 4.95, 5.7], [2.74, 0.68, 2.19], [7.58, 5.06, 0.88], [0.45, 1.53, 4.4], [8.56, 2.35, 3.35], [5.81, 8.32, 6.14], [6.23, 1.24, 5.72], [3.13, 1.32, 7.73], [0.55, 10.04, 7.22], [10.05, 10.57, 1.92], [3.4, 8.29, 8.28]], "Zn": [[0.21, 3.28, 1.53], [8.16, 10.13, 8.59], [10.16, 4.55, 5.09], [5.27, 3.67, 8.11], [7.47, 9.46, 3.64]]}}, "density": {"method": "The volume that VASP's r²SCAN+rVV10 gave after the learned potential's quench.", "known_error": "It was 4% from the measured density (root mean square) in 45 oxide glasses and dense films.", "g_per_cm3": 6.3}, "thermal_conductivity": {"method": "Calculated by the harmonic theory of Allen and Feldman, in r²SCAN+rVV10 without spin, by our plane-wave PAW DFT code. That relaxed the cell's atoms again at its volume, to 0.003 eV/Å, and found its force constants by perturbation theory, at 500 eV and Γ. They were interpolated to 4×4×4 wavevectors, with the long-ranged forces of the Born charges. A mode's diffusivity sums its couplings to the others by the heat flux, and we gave that sum's delta function a Gaussian's standard deviation of 1.1 meV, which is four spacings of the lower half of the modes. The modes have Bose–Einstein statistics, and the structure is frozen at every temperature. Anharmonicity, the long free paths of sound waves, any electrons' heat and a film's interfaces are left out.", "known_error": "It usually reads low, and it failed its check on films. For about 55 bulk oxide glasses at room temperature, it gave a median 0.8 of the measured value, and 0.65 to 1.1 for eight in ten. About a quarter of those were measured as diffusivities, which we multiplied by our own heat capacities. For 19 oxide and nitride films the median was 0.8 too, but that range was 0.5 to 1.6, and it predicted the changes between one laboratory's films no better than assuming none. In–Zn and In–Ga–Zn oxides read 0.45 to 0.75, and no oxide of Hf or Zr could be checked. Other temperatures are nearly unchecked, and the cold values can be much lower still, as Si₃N₄'s was at 100 K.", "at_300_k_w_per_m_k": 0.783, "along_x_y_and_z_at_300_k_w_per_m_k": [0.804, 0.806, 0.737], "by_temperature_w_per_m_k": {"100 K": 0.428, "150 K": 0.572, "200 K": 0.669, "250 K": 0.736, "300 K": 0.783, "400 K": 0.84, "500 K": 0.872, "600 K": 0.891}}, "dielectric_response": {"method": "Perturbation theory in r²SCAN+rVV10 by our DFT code, on a shifted 2×2×2 mesh, with the ions' part from the harmonic modes at Γ. One soft mode can dominate that part in a cell.", "known_error": "These weren't themselves checked against measurements. In 356 oxide cells both constants were a median 2% above those of a method in VASP, whose static constant erred by about 25% against measured oxides. That one was 1.6 to 1.8 times too high for five of nine films with much La or Zr, and only 0.4 to 0.6 of the four highest measured constants, those of Nb₂O₅, SrTa₂O₆, LaLuO₃ and a bismuth borate.", "electronic_dielectric_constant": 4.2, "static_dielectric_constant": 15.3, "mean_born_charges_e": {"Ge": 3.49, "O": -2.05, "Sn": 4.13, "Zn": 2.32}}, "run_times": ["r²SCAN+rVV10 relaxation, perturbation theory with a field and Allen–Feldman sums in our DFT code (100 atoms): 658 s on 16 vCPUs (AMD EPYC)."]}